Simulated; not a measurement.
{"material": "amorphous SiO₂/largely crystalline HfO₂ with an oxide layer of 75% Lu and 25% Al", "family": "dipole layers between amorphous silica and largely crystalline hafnia", "design": {"dopant": "Al", "codopant": "Lu", "share": 75}, "added_cations_1e14_per_cm2": {"Al": 1.81, "Lu": 5.44}, "method": "Learned potentials made this structure. NEP89 quenched the two films, and PET-MAD relaxed them, and then, with every mass set to 25 u, melted the middle of the stack at 5000 K, held it at 3200 K for 4.5 ps, cooled it to 1400 K in 9 ps and then to 100 K, and relaxed it. r²SCAN at 500 eV (PAW, Γ point, dipole correction) then relaxed it for up to 12 steps, towards 0.12 eV/Å. Atoms tagged 0 stayed where the potentials put them, and those tagged 2 moved as one body. The undoped stacks' and crystalline oxides' values were calculated beforehand in the DFT code, with the same PAW files. A threshold shift is the vacuum step of a blank, which is the same stack with a layer of HfO₂, less this stack's.", "check_against_measurements": "This method missed its check: for six elements, differences between mean shifts were 0.32 V off, where 0.25 was allowed and predicting no change gives 0.44. That supports a large change's direction, and not its size. The other quantities are unchecked. Measured with Al alone, in other stacks: +40 mV for each 10¹⁴/cm² (Suarez-Segovia et al., IEEE Electron Device Letters), and +0.12 V for 0.56 nm of its oxide (Zheng et al., IEEE Transactions on Electron Devices, 2022). No measured shift was compared for Lu.", "limits": "There is no silicon channel, gate metal or fixed charge, and the layer was put at the interface by hand. The potentials have no explicit long-range electrostatics. PET-MAD's energies favour large dipoles more than r²SCAN's do, so it probably exaggerates differences between layers. The slab's free faces can set its gap. The melt's height is fixed by an assumed volume for each oxide, which the added thickness mostly repeats.", "note": "This is one small glass. Its step scatters from glass to glass by 0.6 to 1.2 V, depending on the layer, so only the mean of many is a prediction. A state's shares are as the DFT code divides it among the atoms, and another division would give other shares.", "zero_of_the_shifts": "The blank only adds HfO₂ to HfO₂, which should shift nothing, yet its vacuum step lies 0.26 ± 0.05 V from that of the stack with no layer, for an unknown cause. So the zero of these shifts is unsure by about that much, and those from the blank were mostly more negative than the measured ones. This layer's mean shift is negative from the blank and positive from the stack with no layer, so the calculation doesn't show which way it moves a threshold.", "threshold_shift_of_all_cells_V": {"mean": -0.116, "standard_error": 0.075, "cells": 128, "mean_from_the_stack_with_no_layer": 0.149}, "r2SCAN": {"vacuum_step_hafnia_less_silica_eV": -0.493, "slab_gap_eV": 4.504, "highest_filled_state_shares": {"O": 0.95, "Si": 0.0, "Hf": 0.04, "Al": 0.0, "Lu": 0.01}, "lowest_empty_state_shares": {"O": 0.66, "Si": 0.15, "Hf": 0.08, "Al": 0.01, "Lu": 0.1}, "threshold_shift_V": -0.678, "largest_force_left_eV_per_angstrom": 0.068, "dopants": {"Al": {"effective_coordination_number": 4.41, "oxygen_bond_angstrom": 1.806, "share_of_its_oxygens_on_Si": 0.12, "share_of_its_oxygens_on_Hf": 0.62}, "Lu": {"effective_coordination_number": 5.85, "oxygen_bond_angstrom": 2.244, "share_of_its_oxygens_on_Si": 0.14, "share_of_its_oxygens_on_Hf": 0.89}}, "Si_O_Si_bridges": 43, "oxygens_on_one_Si": 9, "O_O_bonds": 0}, "structure_from_the_learned_potentials": {"cell_angstrom": [10.5, 10.5, 29.0], "elements": "O O O O O Si Si O O O O O O O Si O O Si O O O Si Si Si Si O O Si O O O Si O Si O O O O O O O Si O O O Si O Si O O Si Si O O Si O Si O O Si Si O O O Si O Si O O Si O Si Hf Hf Hf Hf Hf O O O O Hf O O Hf O Hf Hf Hf O O O O Hf O Hf O O O O O O O O O O O O O O O Hf Hf O Hf O Hf O O O Hf O Hf O O O O Hf O Hf O Hf Hf Hf O O O O O O O O O Hf Al Lu O O O Lu O Al Lu O Lu O O O Lu O O O O Lu", "tags": "11101111001111100001111010001011000001101101100001000001001011000110000121212121212221212211122211122221221121121221221211112211111121221221221111111111111111111111", "positions_angstrom": [[4.802, 8.234, 11.572], [2.303, 7.22, 10.525], [2.197, 4.646, 10.207], [6.349, 4.383, 5.93], [6.975, 9.156, 9.318], [2.164, 9.211, 14.735], [2.808, 5.789, 11.222], [4.423, 5.717, 11.084], [3.03, 7.819, 6.283], [0.044, 4.913, 8.661], [0.112, 0.497, 9.764], [4.211, 6.642, 15.913], [7.384, 9.43, 12.108], [3.365, 2.678, 12.976], [3.672, 9.32, 12.019], [4.617, 9.996, 6.451], [5.6, 1.878, 5.937], [1.66, 4.864, 8.717], [2.139, 3.711, 7.685], [6.632, 5.736, 15.516], [8.266, 3.157, 12.296], [7.202, 2.351, 11.408], [2.455, 8.58, 9.606], [7.954, 4.515, 6.195], [5.613, 6.808, 11.263], [3.749, 8.804, 8.632], [10.024, 2.492, 7.616], [2.183, 3.877, 6.064], [6.642, 2.927, 10.012], [4.959, 3.397, 8.01], [2.766, 8.836, 13.284], [9.634, 2.73, 13.14], [3.728, 3.622, 5.634], [8.817, 10.15, 6.331], [9.662, 0.844, 5.599], [1.021, 2.878, 5.469], [1.15, 9.013, 8.63], [8.134, 0.92, 10.741], [6.358, 6.779, 9.764], [2.187, 6.271, 8.122], [0.212, 3.853, 13.462], [4.342, 1.829, 12.04], [5.723, 0.973, 8.41], [9.298, 8.902, 10.29], [2.679, 9.678, 10.777], [6.803, 7.678, 8.482], [1.872, 5.429, 5.656], [10.202, 9.527, 9.113], [5.679, 7.827, 7.313], [5.97, 2.028, 12.378], [5.149, 3.364, 6.382], [10.038, 2.383, 5.989], [9.385, 9.998, 7.832], [8.171, 4.303, 7.81], [5.798, 0.552, 6.827], [4.247, 2.077, 10.4], [9.48, 3.697, 8.558], [8.848, 3.365, 5.449], [10.336, 1.66, 12.088], [4.233, 8.568, 7.118], [7.83, 9.59, 10.624], [9.44, 2.975, 9.992], [7.244, 10.468, 6.448], [8.555, 5.945, 5.678], [9.135, 7.288, 6.398], [2.396, 5.457, 12.734], [5.327, 2.351, 9.202], [8.223, 7.359, 7.756], [0.26, 7.228, 6.575], [1.817, 6.752, 6.611], [8.934, 8.699, 5.596], [9.768, 1.516, 10.608], [0.909, 1.34, 23.115], [4.96, 4.877, 19.448], [3.504, 3.09, 22.03], [10.126, 8.439, 19.377], [8.752, 6.59, 22.007], [3.671, 10.107, 19.909], [2.387, 4.838, 21.735], [6.188, 1.675, 17.62], [7.632, 4.841, 21.722], [2.106, 3.973, 14.112], [4.874, 3.094, 23.504], [7.316, 10.084, 23.54], [6.168, 1.338, 23.126], [8.93, 8.16, 17.706], [3.504, 6.592, 22.027], [7.573, 3.106, 18.291], [8.75, 10.09, 22.006], [2.061, 3.087, 23.551], [9.37, 6.589, 19.868], [8.85, 4.707, 17.909], [0.872, 2.952, 19.006], [6.169, 4.84, 23.124], [10.119, 3.089, 23.482], [0.913, 4.837, 23.117], [0.787, 10.076, 14.833], [1.119, 8.21, 17.978], [8.49, 7.676, 14.563], [4.914, 1.346, 21.545], [4.914, 8.34, 21.543], [7.318, 6.59, 23.538], [2.059, 6.59, 23.544], [8.964, 1.617, 17.638], [7.633, 8.339, 21.719], [10.161, 1.343, 21.525], [8.916, 10.1, 19.678], [0.802, 0.555, 17.58], [10.162, 8.344, 21.527], [6.306, 6.567, 19.399], [1.234, 5.454, 18.294], [6.17, 8.337, 23.122], [4.941, 8.528, 15.978], [7.317, 3.091, 23.54], [0.913, 8.341, 23.115], [6.267, 8.277, 17.447], [3.502, 10.093, 22.026], [4.873, 10.093, 23.498], [6.269, 3.072, 19.788], [2.058, 10.09, 23.548], [2.356, 9.953, 18.364], [8.967, 2.996, 19.886], [4.984, 1.408, 19.404], [6.097, 10.113, 19.332], [10.12, 6.591, 23.481], [4.873, 6.591, 23.503], [1.432, 2.457, 15.618], [5.122, 8.245, 19.399], [5.943, 8.187, 14.322], [2.426, 6.608, 17.079], [0.98, 10.076, 19.826], [10.248, 4.724, 19.363], [8.75, 3.09, 22.007], [10.285, 1.274, 19.328], [2.386, 1.342, 21.732], [10.161, 4.838, 21.529], [1.949, 5.07, 15.797], [2.388, 8.343, 21.734], [4.912, 4.844, 21.544], [3.694, 8.393, 17.837], [10.117, 10.096, 23.48], [7.632, 1.339, 21.729], [3.816, 6.618, 19.957], [10.367, 1.164, 15.878], [6.983, 6.752, 14.115], [4.637, 1.429, 16.013], [6.195, 4.561, 17.682], [3.526, 1.242, 17.826], [6.626, 6.382, 12.432], [7.514, 6.422, 17.62], [3.783, 5.084, 17.767], [5.064, 5.024, 16.252], [10.029, 8.333, 15.871], [8.894, 10.11, 15.838], [7.491, 9.65, 14.205], [4.281, 0.25, 12.452], [6.095, 10.364, 15.726], [9.144, 1.917, 14.435], [7.506, 10.196, 17.658], [3.368, 9.935, 15.602], [3.735, 3.143, 19.818], [1.691, 7.829, 15.47], [4.288, 3.5, 15.683], [2.318, 3.464, 17.477]]}, "structure_after_r2SCAN": {"cell_angstrom": [10.5, 10.5, 29.0], "elements": "O O O O O Si Si O O O O O O O Si O O Si O O O Si Si Si Si O O Si O O O Si O Si O O O O O O O Si O O O Si O Si O O Si Si O O Si O Si O O Si Si O O O Si O Si O O Si O Si Hf Hf Hf Hf Hf O O O O Hf O O Hf O Hf Hf Hf O O O O Hf O Hf O O O O O O O O O O O O O O O Hf Hf O Hf O Hf O O O Hf O Hf O O O O Hf O Hf O Hf Hf Hf O O O O O O O O O Hf Al Lu O O O Lu O Al Lu O Lu O O O Lu O O O O Lu", "tags": "11101111001111100001111010001011000001101101100001000001001011000110000121212121212221212211122211122221221121121221221211112211111121221221221111111111111111111111", "positions_angstrom": [[4.746, 8.123, 11.427], [2.272, 7.204, 10.507], [2.135, 4.613, 10.212], [6.349, 4.383, 5.93], [6.944, 9.179, 9.214], [1.918, 9.166, 14.49], [2.814, 5.761, 11.166], [4.396, 5.639, 10.829], [3.03, 7.819, 6.283], [0.044, 4.913, 8.661], [0.113, 0.48, 9.802], [3.925, 6.613, 15.64], [7.22, 9.389, 11.931], [3.376, 2.436, 12.988], [3.678, 9.23, 11.933], [4.617, 9.996, 6.451], [5.6, 1.878, 5.937], [1.66, 4.864, 8.717], [2.139, 3.711, 7.685], [6.405, 5.716, 15.334], [8.22, 3.27, 12.182], [7.189, 2.376, 11.359], [2.447, 8.563, 9.591], [7.954, 4.515, 6.195], [5.567, 6.713, 11.134], [3.749, 8.804, 8.632], [10.024, 2.492, 7.616], [2.183, 3.877, 6.064], [6.618, 2.948, 9.976], [4.959, 3.397, 8.01], [2.72, 8.754, 13.15], [9.586, 2.916, 13.057], [3.728, 3.622, 5.634], [8.817, 10.15, 6.331], [9.662, 0.844, 5.599], [1.021, 2.878, 5.469], [1.15, 9.013, 8.63], [8.11, 0.922, 10.691], [6.412, 6.737, 9.713], [2.187, 6.271, 8.122], [0.267, 3.956, 13.188], [4.376, 1.694, 12.002], [5.723, 0.973, 8.41], [9.253, 8.903, 10.253], [2.672, 9.682, 10.735], [6.803, 7.678, 8.482], [1.872, 5.429, 5.656], [10.202, 9.527, 9.113], [5.679, 7.827, 7.313], [5.996, 1.958, 12.337], [5.149, 3.364, 6.382], [10.038, 2.383, 5.989], [9.385, 9.998, 7.832], [8.171, 4.303, 7.81], [5.798, 0.552, 6.827], [4.247, 2.017, 10.382], [9.48, 3.697, 8.558], [8.848, 3.365, 5.449], [10.196, 1.65, 12.147], [4.233, 8.568, 7.118], [7.789, 9.617, 10.515], [9.458, 2.956, 9.98], [7.244, 10.468, 6.448], [8.555, 5.945, 5.678], [9.135, 7.288, 6.398], [2.554, 5.424, 12.699], [5.313, 2.344, 9.192], [8.223, 7.359, 7.756], [0.26, 7.228, 6.575], [1.817, 6.752, 6.611], [8.934, 8.699, 5.596], [9.752, 1.505, 10.625], [0.558, 1.313, 22.764], [4.683, 4.861, 19.139], [3.152, 3.063, 21.68], [9.812, 8.424, 19.049], [8.4, 6.563, 21.656], [3.347, 10.082, 19.569], [2.036, 4.812, 21.384], [5.85, 1.691, 17.263], [7.281, 4.814, 21.372], [2.124, 3.932, 14.043], [4.523, 3.067, 23.153], [6.965, 10.058, 23.19], [5.817, 1.312, 22.776], [8.627, 8.228, 17.37], [3.153, 6.565, 21.677], [7.264, 3.069, 17.954], [8.398, 10.063, 21.655], [1.709, 3.061, 23.201], [8.972, 6.566, 19.468], [8.578, 4.643, 17.552], [0.519, 2.916, 18.72], [5.818, 4.813, 22.773], [9.767, 3.063, 23.131], [0.562, 4.811, 22.766], [0.56, 10.057, 14.467], [0.811, 8.178, 17.669], [8.239, 7.662, 14.341], [4.562, 1.319, 21.194], [4.563, 8.313, 21.193], [6.966, 6.563, 23.187], [1.708, 6.564, 23.193], [8.633, 1.552, 17.352], [7.282, 8.312, 21.369], [9.809, 1.316, 21.175], [8.581, 10.068, 19.357], [0.491, 0.542, 17.277], [9.81, 8.317, 21.176], [5.998, 6.556, 19.141], [0.971, 5.44, 18.116], [5.819, 8.311, 22.771], [4.634, 8.496, 15.721], [6.966, 3.064, 23.189], [0.561, 8.314, 22.764], [5.972, 8.241, 17.163], [3.151, 10.066, 21.676], [4.522, 10.066, 23.148], [5.946, 3.029, 19.47], [1.707, 10.064, 23.197], [2.052, 9.931, 18.036], [8.619, 2.971, 19.555], [4.674, 1.392, 19.055], [5.773, 10.117, 18.985], [9.768, 6.564, 23.131], [4.522, 6.565, 23.153], [1.389, 2.339, 15.371], [4.807, 8.222, 19.087], [5.682, 8.101, 14.091], [2.142, 6.566, 16.859], [0.656, 10.049, 19.494], [9.92, 4.69, 19.039], [8.399, 3.064, 21.656], [9.937, 1.239, 19.011], [2.034, 1.316, 21.381], [9.81, 4.812, 21.178], [1.659, 5.015, 15.637], [2.037, 8.317, 21.383], [4.56, 4.818, 21.193], [3.392, 8.367, 17.538], [9.766, 10.069, 23.13], [7.281, 1.313, 21.378], [3.479, 6.609, 19.6], [10.2, 1.149, 15.555], [6.781, 6.702, 13.956], [4.255, 1.435, 15.644], [5.92, 4.564, 17.424], [3.206, 1.241, 17.513], [6.533, 6.235, 12.303], [7.286, 6.42, 17.421], [3.523, 5.066, 17.483], [4.819, 5.05, 15.998], [9.775, 8.355, 15.567], [8.662, 10.171, 15.443], [7.158, 9.619, 13.984], [4.408, 0.101, 12.374], [5.74, 10.344, 15.451], [9.045, 2.346, 14.449], [7.21, 10.195, 17.354], [3.034, 9.92, 15.43], [3.382, 3.137, 19.434], [1.414, 7.791, 15.196], [4.015, 3.576, 15.351], [2.083, 3.408, 17.36]]}, "run_times": ["melt and quench of 2 cells with the learned potential PET-MAD, 64 runs (164 atoms): 2,341 to 5,345 s each on 4 vCPUs (AMD EPYC, Intel Xeon).", "r²SCAN relaxation, 128 runs (164 atoms): 129 to 1,800 s each on 16 vCPUs (AMD EPYC, Intel Xeon).", "HSE06 single point, 4 runs (164 atoms): 453 to 1,175 s each on 16 vCPUs (AMD EPYC, Intel Xeon)."]}